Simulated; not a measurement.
{"formula": "Y2Ag2NpS6", "space_group": "C2/m", "property": "refractive index and optical absorption", "method": {"name": "r²SCAN by independent particles, moved to HSE06's gap, without excitons, local fields, phonons or spin–orbit coupling", "program": "dft", "known_error": "We have no test on magnets, and in our tests on 54 other crystals with direct gaps over 1.2 eV, it missed the refractive index measured below the gap by 3% on average."}, "notes": ["In a magnet one shift for all transitions is crude, and those within an ion's own shell, which colour many such crystals, are missing. With Np, spin–orbit coupling could lower the edge by anything from almost nothing to about 1.2 eV, and no value from this spectrum is corrected for that. If p, d or f levels of Np form a band edge, spin–orbit coupling mixes them, which can brighten a weak or forbidden transition, though not one that parity forbids, and can shrink the spread between polarisations. r²SCAN misplaces the f levels of Np, so the transitions from or to them are unreliable.", "Spin–orbit coupling, which is left out, splits a partly filled f shell, and may change the gap and this spectrum markedly.", "The onsets share the error of HSE06's gap. We have no test on such magnets, and in our tests on four magnetic dioxides of actinides HSE06 missed the measured gap by 0.3 eV on average.", "The remaining notes are on the crystal's structure and ground state.", "A partly filled 5f shell has several states in r²SCAN, and a calculation can end in one that is up to 0.1 eV per atom above the lowest, with another gap and another ranking of the magnetic orders.", "The ground state's moments on neptunium are the spins alone, without the orbital moments that spin–orbit coupling brings. The real moments on neptunium, and their order, may be quite different, or they may vanish.", "r²SCAN puts the filled 5f levels of neptunium too high and the empty ones too low, so the real gap may be much wider than r²SCAN's.", "With spin–orbit coupling a gap in r²SCAN is usually too narrow, so it needn't be nearer the real one than the gap without.", "r²SCAN can choose the wrong magnetic order, or give one to a crystal that really has none."], "values": {"refractive_index_at_long_wavelengths": 2.45, "electronic_permittivity": 5.99, "refractive_index_at_589_nm": 2.64, "refractive_index_at_589_nm_by_polarisation": {"at 33° from c": 2.58, "along b": 2.64, "at 22° from a": 2.7}, "birefringence_at_long_wavelengths": 0.118, "birefringence_at_589_nm": 0.126, "abbe_number": null, "onset_of_direct_absorption_at_1_per_μm_eV": 2.38, "onset_above_band_gap_eV": 0.11, "onset_of_direct_absorption_at_10_per_μm_eV": 3.35, "direct_absorption_at_589_nm_per_μm": 0, "efficiency_of_an_ideal_solar_cell_0.5_μm_thick_by_direct_absorption_percent": 13.8}, "structure": {"cell": {"a": 6.939, "b": 12.132, "c": 6.463, "beta": 100.6}, "sites": [["Ag", "4g", 0, 0.1246, 0], ["Y", "4h", 0, 0.3344, 0.5], ["Np", "2c", 0, 0, 0.5], ["S", "4i", 0.2873, 0, 0.2716], ["S", "8j", 0.2026, 0.1664, 0.7264]], "relaxed_in": "r²SCAN", "starting_structure": "a calculated one from the Alexandria database"}, "ground_state": {"method": "r²SCAN", "program": "dft", "energy_above_hull_meV_per_atom": 24, "magnetic_order": "antiferromagnetic"}, "notes_on_the_results": {"notes": ["Every transition is moved up by 0.95 eV, which makes the least direct gap 2.34 eV, as in HSE06. The band gap in HSE06 is 2.27 eV, and without phonons nothing is absorbed between the two.", "The transition across r²SCAN's least direct gap is weak: its Kane energy 2|p|²/m is 0.06 eV, as a mean over polarisations. The first transition at that point whose mean Kane energy is 1 eV or more lies 2.78 eV higher.", "Some polarisation reaches 1 per μm at 2.35 eV, and at 2.47 eV all of them do, a spread of 0.12 eV. The first polarisation lies at 6° from c and the last at 15° from a, 86° apart.", "Up to 9 eV, the mean ε₂, smoothed by 0.1 eV, has peaks of 6.7 at 5.1 eV and 7.5 at 7.1 eV.", "The mean index rises by 0.1935 from 656 to 486 nm, for an Abbe number of 8.5, which doesn't count, since the crystal absorbs at or near those wavelengths.", "Sunlight (AM1.5G) offers 9.4 mA/cm² above the band gap of 2.27 eV, of which a film 500 nm thick on a mirror, with no reflection at its front, absorbs 7.6 by direct transitions. With only the radiative loss of a perfect absorber with that gap, a film's efficiency would be 13.8%."]}, "run_times": {"this_property": ["HSE06 single point with band energies, 2 runs (22 atoms, 18 k-points, bands at 9 k-points, spin-polarised): 8.4 to 12 min each on 32 vCPUs (Intel Xeon).", "PBEsol+U single point, 2 runs (22 atoms, 6 k-points, spin-polarised): 24 s to 3.5 min each on 4 vCPUs (Intel Xeon).", "PBEsol+U search for the lowest filling of the orbitals (22 atoms, 6 k-points, spin-polarised, light settings): 2.1 min on 4 vCPUs (Intel Xeon).", "r²SCAN single point with independent-particle optics (22 atoms, 80 k-points, 142 empty bands, k·p interpolation between the k-points, spin-polarised): 23 min on 32 vCPUs (Intel Xeon).", "r²SCAN single point with independent-particle optics (22 atoms, 80 k-points, 1 k-point for the optics, 77 empty bands, spin-polarised): 2.5 min on 16 vCPUs (Intel Xeon).", "Together these used 24 vCPU-hours."]}}